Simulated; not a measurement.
{"formula": "CaIn2S4", "space_group": "Cccm", "property": "point defect", "of": {"defect": "S on In's site"}, "method": {"name": "r²SCAN supercell at one k-point, searched from several starting structures in PBEsol, corrected for its size, and set against HSE06's band edges", "program": "VASP 6.6.1, with our DFT code for the band edges and the permittivity, and pydefect 0.10.1 for the correction", "known_error": "This sort of defect wasn't checked systematically, but donors' levels deeper than 0.1 eV were 0.4 eV from measured ones on average, and anion vacancies' 0.6 eV, and localised holes were up to 0.8 eV too deep; formation energies were 0.5 eV off for Schottky and Frenkel pairs, nearly all in halides, and a like calculation of neutral oxygen vacancies was 0.8 eV off."}, "notes": ["Charges from +3 to −1 were calculated, in a supercell of 56 atoms whose images lie 12.1 Å apart. There, at one mean-value k-point, away from Γ, VASP relaxed 20 defect structures with PBEsol, and then, with r²SCAN, the best at each charge that the defect held. A relaxation stops, often at its first step in the second functional, once it is predicted to gain under 4 meV more in the first or 8 meV in the second, and that gain is counted. One that runs out of steps may have up to 50 meV left. The size correction (after Kumagai and Oba) uses a static permittivity of 10.2 to 14.9 by axis.", "The remaining notes are on the crystal's structure and ground state.", "The gap in r²SCAN is typically 20 to 30% too narrow, by our tests."], "caution": "Some of these results are doubtful; see the notes after them.", "values": {"host_band_gap_eV": 3.11, "stable_charges": [1, 0, -1], "further_charges_may_be_stable": true, "transition_levels": [{"charges": "+1/0", "above_valence_band_eV": null, "below_conduction_band_eV": null}, {"charges": "0/-1", "above_valence_band_eV": 1.26, "below_conduction_band_eV": 1.85, "kind": "hole localised at the defect"}], "formation_energy_with_fermi_level_at_valence_band_top_eV": {"+1": 0.64, "0": 1.69, "-1": 2.95}, "formation_energy_with_fermi_level_in_mid_gap_eV": 1.39, "growth_for_these_energies": {"favours_the_defect": "most", "chemical_potentials_from_elements_at_0_K_eV": {"S": 0.0, "In": -1.92}, "in_equilibrium_with": ["the phases into which the crystal would decompose, in its place", "elemental S", "solid In₂S₃ from the Materials Project"]}, "opposite_growth": {"chemical_potentials_from_elements_at_0_K_eV": {"S": -1.03, "In": -0.38}, "in_equilibrium_with": ["the phases into which the crystal would decompose, in its place", "solid In₂S₃ from the Materials Project", "solid InS from the Materials Project"], "adds_to_formation_energy_eV": 2.56}, "unpaired_electrons": {"+1": 0, "0": 1, "-1": 0}, "capture_of_a_carrier": {"charge_before": 0, "captures": "electron", "zero_phonon_line_eV": 1.85, "relaxation_energy_eV": 0.62, "mean_phonon_energy_meV": 29, "huang_rhys_factor": 21.7, "classical_barrier_to_nonradiative_capture_eV": 0.61, "emission_peak_if_radiative_eV": 1.23, "emission_width_at_300_K_eV": 0.44}}, "structure": {"cell": {"a": 6.544, "b": 10.208, "c": 10.259}, "sites": [["Ca", "4a", 0, 0, 0.25], ["In", "8l", 0.0036, 0.2813, 0], ["S", "8k", 0.25, 0.25, 0.1818], ["S", "8l", 0.2117, 0.9292, 0]], "relaxed_in": "r²SCAN", "starting_structure": "a calculated one from the Open Quantum Materials Database"}, "ground_state": {"method": "r²SCAN", "program": "our DFT code", "energy_above_hull_meV_per_atom": 41, "magnetic_order": "none"}, "notes_on_the_results": {"notes": ["Aligned by the mean electrostatic potential, HSE06's valence-band top lies 0.39 eV below r²SCAN's, and its conduction-band bottom 0.09 eV above r²SCAN's, whose gap is 2.63 eV with the supercell's settings. Unless it is said below, a deep level stays put while those edges move, so its depth changes by that edge's shift.", "The level (+1/0) isn't settled, since if the localised hole comes out too deep, it comes out too near the valence band. The crossing (+1/−1) doesn't depend on that, and lies 1.16 eV above the valence-band top. At the level (0/−1) the hole is localised on a single S (one with 2 S neighbours). Its energy is taken from the orbital that it empties, in the distorted cell with that orbital filled, since r²SCAN would spread it out, and moves with the valence-band top from r²SCAN to HSE06.", "At a charge of +3, it has 3 S at 2.07 to 2.11 Å, where In had 4 S at 2.43 to 2.57 Å (of which 1 S is now 3.37 Å away), and one S atom has moved 0.8 Å away from the defect's site, and two S have formed a bond of 2.12 Å. At a charge of +1, it has 3 S at 2.02 to 2.10 Å, where In had 4 S at 2.43 to 2.57 Å (of which 1 S is now 3.06 Å away). At a charge of −1, it has 2 S at 2.07 to 2.12 Å, where In had 4 S at 2.43 to 2.57 Å (of which 2 S are now 2.98 to 3.46 Å away), and lies 0.5 Å off the site. At a charge of 0 the defect has the localised hole. 46% of its orbital is on one S, with 27% in all on two more S nearby. The first S's 2 bonds to S, of 2.07 to 2.12 Å, shorten by between 0.04 and 0.08 Å. The S moves 0.29 Å relative to those neighbours.", "These energies put the crystal 41 meV per atom above its competing phases of other formulas, so it is taken as level with them, which narrows the chemical potentials' range or fixes them.", "At a charge of 0 the defect can capture an electron from the conduction-band bottom, which frees 1.85 eV. The atoms then move, by 3.3 amu^½ Å in mass-weighted distance, and give 0.62 eV to phonons, so the emission peaks at 1.23 eV. Of that relaxation, 0.22 eV is the correction for the cell's size, mostly for the ions' polarisation beyond it. The motion and its forces are only those within the cell. By the forces that set off that motion, the phonons' mean energy is 29 meV, and so the Huang–Rhys factor is 22. That makes the band 0.31 eV wide at half its height in the cold, and 0.44 eV at 300 K. The two states' parabolas cross 0.61 eV up, which is the classical barrier to capture without light. Any error in HSE06's gap passes into these energies. Stiff modes rule the phonons' mean energy, so the Huang–Rhys factor is a lower bound. In our tests in GaN, this method's emission peaks were 0.15 to 0.9 eV too low.", "At a charge of +3, but for the move of the valence-band top to HSE06's, holes are bound hardly more deeply than in the perfect crystal, if at all, and may lie on the host. So that charge isn't counted. Whether a charge more positive than +1 is stable isn't known, since that turns on an energy that this method can't give.", "These numbers aren't settled, and are only for information. With the Fermi level at the valence-band top, the formation energy came out at 0.07 eV at a charge of +3. Counted from the valence-band top, the runs put the level (+3/+1) at 0.28 eV and the level (+1/0) at 1.05 eV.", "With the Fermi level less than 0.16 eV below the conduction-band bottom its energy is below zero, so it would form until it had pushed the Fermi level back.", "The charge 0 is stable by only 0.10 eV, which is within this method's error, so it may not be stable at all. Only the nearest neighbours are listed, so longer bonds may be left out. HSE06 often makes so wide a gap too narrow, by a few tenths of an eV or, in the widest, by over 2 eV, so levels may lie further from one edge or both than is given, and one just inside the true gap may be missed. The edges' error also passes into the formation energies of charged states, and of those with a shallow or localised carrier."]}, "run_times": {"this_property": ["Our DFT code, r²SCAN single point (14 atoms, 32 k-points): 16 s on 4 vCPUs (Intel Xeon).", "Our DFT code, HSE06 single point with band energies (14 atoms, 32 k-points, bands at 4 k-points): 4.3 min on 16 vCPUs (Intel Xeon).", "Our DFT code, r²SCAN single point with band energies (14 atoms, 75 k-points, bands at 4 k-points): 28 s on 4 vCPUs (Intel Xeon).", "Our DFT code, r²SCAN DFPT Γ-point phonons, permittivity and Born charges with their ground state (14 atoms, 48 k-points, further k-points of its own for the field's response): 32 s on 16 vCPUs (AMD EPYC).", "pydefect, finite-size charge corrections, 30 runs: 1 to 4 s each on 4 vCPUs, summing to 76 s.", "Its runs, timed or not, include those on the perfect crystal, and any on an element, but not those behind its hull of competing phases."]}}